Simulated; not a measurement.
{"formula": "Rb2CeSnS4", "space_group": "P2/m", "property": "spin–orbit splittings at the band edges", "method": {"name": "r²SCAN with spin–orbit coupling", "program": "dft", "known_error": "In our tests on 11 semiconductors with no atom heavier than tellurium, r²SCAN's split-off energies were typically 5% under the measured ones (in Carrier and Wei, arXiv:cond-mat/0403409), while its gaps are usually too narrow, and its spin splittings have had only one test against measurement (Sakano et al., arXiv:1205.3005)."}, "notes": ["The bands, and so the gap, were made self-consistent with spin–orbit coupling, with no atom moved.", "The crystal has an inversion, which with time reversal keeps every level twofold, so no band's spins are split.", "Coordinates of k are in the reciprocal axes of the conventional cell.", "The remaining notes are on the crystal's structure and ground state.", "r²SCAN leaves the 4f electron of trivalent Ce at the Fermi level, which can make an insulator a metal. A partly filled 4f shell has several states in r²SCAN, and a calculation can end in one that is up to 0.1 eV per atom above the lowest.", "The ground state's two gaps alone don't show whether spin–orbit coupling has inverted the bands.", "With spin–orbit coupling a gap in r²SCAN+rVV10 is usually too narrow, unless the bands are inverted, so it needn't be nearer the real one than the gap without."], "caution": "Some of these results are doubtful; see the notes after them.", "structure": {"cell": {"a": 7.29, "b": 4.16, "c": 7.836, "beta": 107.29}, "sites": [["Rb", "1a", 0, 0, 0], ["Rb", "1e", 0.5, 0.5, 0], ["Ce", "1f", 0, 0.5, 0.5], ["Sn", "1g", 0.5, 0, 0.5], ["S", "2m", 0.2222, 0, 0.6938], ["S", "2n", 0.2516, 0.5, 0.3057]], "relaxed_in": "r²SCAN+rVV10", "starting_structure": "a calculated one from the Alexandria database"}, "values": {"r²SCAN_gap_without_the_coupling_eV": 0.28, "r²SCAN_gap_with_the_coupling_eV": 0.14, "valence_top_at": "zone-boundary point k = (0.5, 0, 0)", "conduction_bottom_at": "zone-boundary point k = (0.5, 0.5, 0)", "valence_spin_splitting_meV": 0, "valence_spin_splitting_coefficient_α_eV_Å": 0, "conduction_spin_splitting_meV": 0, "conduction_spin_splitting_coefficient_α_eV_Å": 0}, "ground_state": {"method": "r²SCAN+rVV10", "program": "dft", "energy_above_hull_meV_per_atom": 63, "magnetic_order": "none"}, "notes_on_the_results": {"notes": ["In so narrow a gap the coupling may have inverted the bands, which this calculation doesn't check.", "Without the coupling, the conduction edge at the zone-boundary point k = (0, 0.5, 0.5) has three levels within 109 meV. With it, the second pair of levels there lies 231 meV higher than the first, and the third 316 meV higher. The closest fit to one threefold level has a split-off energy of 262 meV. That doesn't count as a value, since they may be unrelated f levels of Ce.", "Without the coupling, the valence edge isn't a threefold level that lies clear of the other bands, so it gets no split-off energy.", "The remaining notes are on the crystal's structure and ground state.", "In r²SCAN+rVV10, a gap as narrow as this crystal's is often half the real one, or less.", "Its Ce comes out tetravalent, with no moment, which is doubtful in a compound without N, O, F or Cl: in our tests Ce was trivalent in all 30 such compounds that had a gap and a measured structure, though most of their formulas ask for that. So the real crystal, if it exists, may have moments on Ce, and then a narrower gap or none, whatever the method's usual error."]}, "run_times": {"this_property": ["r²SCAN single point, 2 runs (8 atoms): 5 s (48 k-points) and 9 s (168 k-points) on 4 vCPUs (AMD EPYC).", "r²SCAN single point with band energies (8 atoms, 96 k-points, bands at 182 k-points): 6 s on 16 vCPUs (AMD EPYC).", "r²SCAN single point with band energies (8 atoms, 96 k-points, bands at 54 k-points): 9 s on 4 vCPUs (AMD EPYC).", "r²SCAN+SOC single point with band energies (8 atoms, 72 k-points, with a search for the band edges over many further k-points): 9 s on 16 vCPUs (Intel Xeon).", "Together these used 5.5 vCPU-minutes."]}}